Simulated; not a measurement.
{"formula": "Nb3Mn3C", "space_group": "I4_1md", "property": "magnetic ground state among collinear orders", "method": {"name": "r²SCAN", "program": "dft", "known_error": "On metals of V to Ni other than oxides and halides in our tests, it told rightly whether a magnet has a net moment or is an antiferromagnet in 82 of 96, made strong magnets' net moments 14% too large on average, and gave moments to 13 of 22 that have no magnetic order. Its competing phases and elements may have used any of our builds. Put on one zero, their energies agreed within 0.13 meV per atom in nine of ten, but about one magnetic run in fifty ended in another state."}, "notes": ["The moments are spins alone, and a site's is that within a sphere whose radius is about 0.4 of its atom's shortest bond.", "A label such as Nb3 counts that element's sites, in the structure's order.", "The polarisation is averaged over about 0.1 eV.", "Moments that are too large can reverse the polarisation's sign, as they do in iron.", "In our tests r²SCAN made most magnetic metals' net moments too large, a few by over half. A weak moment can be several times too large, and even a large one may not be real.", "r²SCAN's large moments on Mn made several metals' volumes over 5% too large in our tests."], "caution": "Some of these results are doubtful; see the notes after them.", "values": {"magnetic_order": "ferrimagnetic", "kind_of_order_is_decided_in_this_method": true, "net_moment_μB_per_formula_unit": 2.23, "magnetisation_T": 0.26, "site_moments_μB": {"Nb3": -0.14, "Nb1": -0.1, "Nb2": -0.3, "Mn2": 3.08, "Mn3": -3.14, "Mn1": 3.36}, "spin_polarisation_at_fermi_level_percent": 11, "list_of_orders": [{"order": "the ground state's order (spins opposed in half of the Mn–Mn pairs at 2.52 Å, 2/3 at 2.68 Å and 1/3 at 4.26 Å)", "energy_meV_per_magnetic_atom": -139}, {"order": "spins opposed in 2/3 of the Mn–Mn pairs at 2.52 Å, 2/3 at 2.68 Å and 1/3 at 4.26 Å", "energy_meV_per_magnetic_atom": -134}, {"order": "spins opposed in 2/3 of the Mn–Mn pairs at 2.52 Å, 2/3 at 2.68 Å and 2/3 at 4.26 Å", "energy_meV_per_magnetic_atom": -125}, {"order": "spins opposed in half of the Mn–Mn pairs at 2.52 Å, none at 2.68 Å and all at 4.26 Å", "energy_meV_per_magnetic_atom": -99}, {"order": "spins opposed in all of the Mn–Mn pairs at 2.52 Å, none at 2.68 Å and none at 4.26 Å", "energy_meV_per_magnetic_atom": -76}, {"order": "parallel spins", "energy_meV_per_magnetic_atom": 0}]}, "structure": {"cell": {"a": 8.279, "c": 11.704}, "sites": [["Nb", "4a", 0, 0, 0], ["Nb", "4a", 0, 0, 0.3796], ["Nb", "16c", 0.1852, 0.1876, 0.1788], ["Mn", "8b", 0, 0.168, 0.5944], ["Mn", "8b", 0, 0.2384, 0.8101], ["Mn", "8b", 0, 0.3407, 0.0035], ["C", "8b", 0, 0.2463, 0.3052]], "relaxed_in": "r²SCAN", "starting_structure": "a calculated one from the Alexandria database"}, "ground_state": {"method": "r²SCAN", "program": "dft", "energy_above_hull_meV_per_atom": 0}, "notes_on_the_results": {"notes": ["By their coarse meshes of k-points, the list's energies can be several meV off.", "The crystal's relaxation began in space group Fd-3m with 28 atoms in the primitive cell, and didn't keep that symmetry.", "Spins are opposed in all of the Mn2–Mn3 pairs at 2.42 Å and in all at 2.46 Å.", "This is the lowest state found from 43 collinear starts. The list's distances and energies, per Mn, are from rougher runs with fewer k-points, on one structure from earlier in the search, far from the final one. With the two compared states relaxed and with the full k-points, this state lies 135 meV per Mn below parallel spins. The list leaves out further states, from −56 up.", "By our own fit to the orders' energies, the Mn–Mn pairs at 2.52 Å favour opposed spins, yet this order has half of them parallel. So a non-collinear order, which this search leaves out, may be lower."]}}